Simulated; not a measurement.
{"formula": "SrBi2O(BO3)2", "space_group": "P6_3/m", "property": "spin–orbit splittings at the band edges", "method": {"name": "r²SCAN with spin–orbit coupling", "program": "dft", "known_error": "In our tests on 11 semiconductors with no atom heavier than tellurium, r²SCAN's split-off energies were typically 5% under the measured ones (in Carrier and Wei, arXiv:cond-mat/0403409), while its gaps are usually too narrow, and its spin splittings have had only one test against measurement (Sakano et al., arXiv:1205.3005)."}, "notes": ["The bands, and so the gap, were made self-consistent with spin–orbit coupling, with no atom moved.", "The crystal has an inversion, which with time reversal keeps every level twofold, so no band's spins are split.", "Coordinates of k are in the reciprocal axes of the conventional cell.", "The remaining notes are on the crystal's structure and ground state.", "Without spin–orbit coupling, a wide gap in r²SCAN+rVV10 of an oxide of Bi is typically within about 10% of the measured edge of absorption.", "With spin–orbit coupling a gap in r²SCAN+rVV10 is usually too narrow, so it needn't be nearer the real one than the gap without."], "caution": "The crystal's structure or ground state is in some doubt; see the notes after the results.", "values": {"r²SCAN_gap_without_the_coupling_eV": 3.28, "r²SCAN_gap_with_the_coupling_eV": 2.75, "valence_top_at": "M", "conduction_bottom_at": "near k = (0, 0, 0.42)", "valence_spin_splitting_meV": 0, "valence_spin_splitting_coefficient_α_eV_Å": 0, "conduction_spin_splitting_meV": 0, "conduction_spin_splitting_coefficient_α_eV_Å": 0}, "structure": {"cell": {"a": 9.117, "c": 12.777}, "sites": [["Sr", "6h", 0.0471, 0.3721, 0.25], ["Bi", "12i", 0.0306, 0.3438, 0.5877], ["B", "4e", 0, 0, 0.1162], ["B", "4f", "1/3", "2/3", 0.0801], ["B", "4f", "1/3", "2/3", 0.6337], ["O", "6h", 0.038, 0.6627, 0.25], ["O", "12i", 0.0295, 0.8663, 0.6153], ["O", "12i", 0.175, 0.5225, 0.0808], ["O", "12i", 0.2023, 0.699, 0.6313]], "relaxed_in": "r²SCAN+rVV10", "starting_structure": "a calculated one from the Materials Project"}, "ground_state": {"method": "r²SCAN+rVV10", "program": "dft", "energy_above_hull_meV_per_atom": 0, "magnetic_order": "none"}, "notes_on_the_results": {"notes": ["Without the coupling, neither edge is a threefold level that lies clear of the other bands, so no split-off energy is given.", "The remaining notes are on the crystal's structure and ground state.", "The ground state's band edges weren't searched for again with spin–orbit coupling, so its gap with that may be too wide."]}, "run_times": {"this_property": ["r²SCAN single point, 2 runs (72 atoms): 13 s (48 k-points) and 16 s (18 k-points) on 16 vCPUs (AMD EPYC).", "r²SCAN single point with band energies, 2 runs (72 atoms, 18 k-points): 39 s (bands at 37 k-points) and 66 s (bands at 26 k-points) on 16 vCPUs.", "r²SCAN+SOC single point with band energies (72 atoms, 18 k-points, with a search for the band edges over many further k-points): 66 s on 16 vCPUs (AMD EPYC).", "Together these used 53 vCPU-minutes."]}}